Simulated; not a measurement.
{"formula": "CuGaAl4", "space_group": "I4_1/amd", "property": "orbital make-up of the electronic states", "method": {"name": "r²SCAN, with Löwdin's projections of the states", "program": "our DFT code", "known_error": "In our tests on 61 crystals, our DFT code and VASP agreed within 0.05 eV on a centre and 1 point on a share nine times in ten, but another choice of orbitals often changes a share by 10 to 60% of itself, and typically moves a centre by 0.1 eV, or by 0.3 for an early metal's d and 0.7 for a metal's p."}, "notes": ["Our DFT code projects the states on free atoms' orbitals, made orthogonal by Löwdin's method, and our own script averages over energy, so counts and shares are approximate.", "A shell's centre is the mean energy of the middle 80% of its filled states, over all its element's atoms, and its marks are the means around their 10% and 90% points. Its count includes its share of the bonds, so a formally empty shell has one too.", "Energies are from the Fermi level, and states are counted down to −12 eV, or −17 for Ga 4s, Ga 4p and Al 3p. A shell may have gaps between its marks, so its centre is a mean and needn't be a level. Weight in a distant band can pull a mark far out, and the centre too.", "Densities of states are of both spins, and are converged to about 5%, except beside narrow peaks and in dips. Those at the Fermi level are averaged over about 0.1 eV, so beside a steep edge they take in its tail.", "The rest of the states lies in shells that aren't named, such as most elements' outer s, or in no orbital, as between the atoms. Most metals' empty p shells aren't projected on, so their neighbours' counts and shares take in part of that weight."], "values": {"filled_shells": {"Cu 3d": {"electrons_per_atom": 9.7, "centre_eV": -4.63, "lower_mark_eV": -5.3, "upper_mark_eV": -3.8}, "Ga 4s": {"electrons_per_atom": 1.0, "centre_eV": -7.73, "lower_mark_eV": -10.6, "upper_mark_eV": -3.1}, "Ga 4p": {"electrons_per_atom": 2.7, "centre_eV": -3.97, "lower_mark_eV": -7.8, "upper_mark_eV": -1.0}, "Al 3p": {"electrons_per_atom": 2.0, "centre_eV": -4.13, "lower_mark_eV": -8.8, "upper_mark_eV": -1.0}}, "states_at_the_fermi_level_per_eV_per_atom": 0.26, "mean_states_per_eV_per_atom_in_ranges_from_the_fermi_level": {"−1.5 to 0 eV": 0.26, "−0.3 to 0 eV": 0.24, "0 to 0.3 eV": 0.24, "0 to 1.5 eV": 0.31}, "shares_at_the_fermi_level_percent": {"Al 3p": 43, "Ga 4p": 13, "Cu 3d": 5, "Ga 4s": 3, "the rest": 37}, "states_at_the_fermi_level_per_eV_per_atom_of_its_element": {"Cu 3d": 0.075, "Ga 4s": 0.041, "Ga 4p": 0.2, "Al 3p": 0.17}}, "structure": {"origin_choice": 2, "cell": {"a": 5.921, "c": 11.663}, "sites": [["Cu", "4a", 0, 0.75, 0.125], ["Ga", "4b", 0, 0.25, 0.375], ["Al", "16f", 0.2328, 0, 0]], "relaxed_in": "r²SCAN", "starting_structure": "a calculated one from the Alexandria database"}, "ground_state": {"method": "r²SCAN", "program": "our DFT code", "energy_above_hull_meV_per_atom": 19, "magnetic_order": "none"}, "notes_on_the_results": {"notes": ["Within 1.5 eV of the Fermi level the density of states, per eV and atom and averaged over about 0.1 eV, is highest (0.42) at +1.45 eV. Within 1.5 eV of the Fermi level it is lowest (0.20) at +0.25 eV.", "The remaining notes are on the crystal's structure and ground state.", "The crystal's relaxation began in space group Imma with 12 atoms in the primitive cell, and ended within 0.03 Å of the higher symmetry of space group I4_1/amd."]}, "run_times": {"this_property": ["Our DFT code, r²SCAN single point with density of states (12 atoms, 7×7×7 k-mesh, 13×13×13 k-mesh for the density of states): 16 s on 16 vCPUs (AMD EPYC)."]}}